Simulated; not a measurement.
{"formula": "Na2BaGdF8", "space_group": "I-4m2", "property": "relaxed structure and formation energy", "method": {"name": "r²SCAN", "program": "dft", "known_error": "On oxides and halides in our tests, it missed measured formation enthalpies by 0.07 eV per atom and volumes by 1% on average. Its competing phases and elements may have used any of our builds. Put on one zero, their energies agreed within 0.13 meV per atom in nine of ten, but about one magnetic run in fifty ended in another state."}, "notes": ["A learned potential took the relaxation's first steps, and DFT finished it. No distortion of lower symmetry was looked for, except any that an order of spins or orbitals brings, so the crystal may be unstable against one.", "The hull is built from a list of measured and predicted phases of these elements, in the same method. Most of those were relaxed by a learned potential and then loosely by DFT, which in a few left the potential's cell as it was.", "The states at the Fermi level are averaged over about 0.1 eV.", "A label such as Na1 counts that element's sites, in the structure's order.", "The formation energy is relative to bcc Na, bcc Ba, ferromagnetic hcp Gd and F₂ molecules.", "Our list of phases has no other structure of this formula, so none was compared.", "Without a U, r²SCAN can turn an insulating oxide or halide with moments into a metal.", "r²SCAN can choose the wrong magnetic order in a metal."], "structure": {"cell": {"a": 5.611, "c": 11.624}, "sites": [["Na", "2a", 0, 0, 0], ["Na", "2c", 0, 0.5, 0.25], ["Ba", "2b", 0, 0, 0.5], ["Gd", "2d", 0, 0.5, 0.75], ["F", "16j", 0.2275, 0.2547, 0.8644]], "relaxed_in": "r²SCAN", "before_relaxation": {"source": "a calculated one from the Alexandria database", "space_group": "I-4m2", "cell": {"a": 5.716, "c": 11.776}, "sites": [["Na", "2a", 0, 0, 0], ["Na", "2c", 0, 0.5, 0.25], ["Ba", "2b", 0, 0, 0.5], ["Gd", "2d", 0, 0.5, 0.75], ["F", "16j", 0.2267, 0.2571, 0.8643]]}}, "values": {"formation_energy_eV_per_atom": -3.427, "energy_above_hull_meV_per_atom": 94, "cohesive_energy_eV_per_atom": 4.7, "band_gap_eV": 0.0, "states_at_fermi_level_per_eV_per_atom": 0.85, "unenhanced_sommerfeld_coefficient_mJ_per_K2_per_mol_of_atoms": 2.0, "density_g_per_cm3": 4.47, "volume_Å3_per_atom": 15.25, "magnetic_order": "ferromagnetic", "kind_of_order_is_decided_in_this_method": true, "net_moment_μB_per_formula_unit": 6.0, "dimensions_of_bonding": 3, "is_polar": false, "nearest_neighbours_Å": {"Gd–F": 2.3, "Na–F": 2.48, "Ba–F": 2.59}, "neighbours": {"Na1": "8 F at 2.48 Å [NaF₈ cube]", "Na2": "8 F at 2.48 Å [NaF₈ cube]", "Ba": "8 F at 2.59 Å [BaF₈ cube]", "Gd": "8 F at 2.30 Å [GdF₈ cube]", "F": "1 Gd at 2.30 Å, 2 Na at 2.48 Å and 1 Ba at 2.59 Å"}, "shortest_distances_of_other_pairs_Å": {"Na–Ba": 3.97, "Na–Gd": 3.97}, "lowest_mixture_of_other_formulas": [{"formula": "NaGdF4", "space_group": "P3", "share_of_atoms": 0.5, "formation_energy_eV_per_atom": -3.957, "structure_is_by_analogy": true}, {"formula": "BaF2", "space_group": "Fm-3m", "share_of_atoms": 0.25, "formation_energy_eV_per_atom": -4.183, "structure_is_from": "the Materials Project"}, {"formula": "NaF", "space_group": "Fm-3m", "share_of_atoms": 0.167, "formation_energy_eV_per_atom": -2.951, "structure_is_from": "the Materials Project"}, {"formula": "F2", "space_group": "C2/c", "share_of_atoms": 0.083, "formation_energy_eV_per_atom": -0.048, "structure_is_from": "the Materials Project"}], "energy_above_that_mixture_meV_per_atom": 94}, "notes_on_the_results": {"notes": ["Through its 8 F, each Na shares edges with 4 Na, 4 Ba and 4 Gd. Through its 8 F, Ba shares edges with 8 Na and 4 Gd. Through its 8 F, Gd shares edges with 8 Na and 4 Ba.", "Its Fermi level lies about 0.2 eV below a gap of about 5.4 eV, with 1 hole between them for every 12 atoms."]}, "run_times": {"relaxation_and_ground_state": ["The learned potential PET-OMat, first guess at the structure, which DFT may not use (12 atoms): 8 s on 4 vCPUs (AMD EPYC).", "r²SCAN single point, 8 runs (spin-polarised): from 8 s (12 atoms, 5×5×5 k-mesh, light settings) to 16 s (24 atoms, 72 k-points, light settings) on 4 vCPUs (AMD EPYC), summing to 83 s.", "r²SCAN single point, 7 runs (spin-polarised): from 14 s (24 atoms, 72 k-points, light settings) to 2.3 min (48 atoms, 196 k-points) on 16 vCPUs, summing to 6.1 min.", "r²SCAN relaxation, 3 runs (spin-polarised): from 12 s (24 atoms, 100 k-points, 5 steps) to 47 s (48 atoms, 50 k-points, 5 steps) on 16 vCPUs, summing to 73 s.", "r²SCAN single point with band energies, 2 runs (12 atoms, 784 k-points, spin-polarised): 33 s (bands at 14 k-points) and 41 s (bands at 114 k-points) on 16 vCPUs (Intel Xeon).", "Together these used 2.4 vCPU-hours."]}}